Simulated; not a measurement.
{"formula": "LiYPtGe2", "space_group": "I-4m2", "property": "electric field gradients and quadrupole couplings", "method": {"name": "r²SCAN", "program": "dft", "known_error": "These runs use's own PAW data, which differ from the ground state's."}, "notes": ["The gradients are for atoms at rest. Vzz is the tensor's principal value of largest size. A coupling is the size of eQVzz/h, for the isotope's tabulated quadrupole moment Q (Stone, IAEA, INDC(NDS)-0833, 2021).", "Spin–orbit coupling is left out, which can move the gradients at and beside Pt. In our tests it moved some heavy elements' by next to nothing, and Bi's in Bi₂Se₃ by over half.", "We haven't compared a gradient at Pt with measurement, so the known error doesn't cover it."], "caution": "Some of these results are doubtful; see the notes after them.", "values": {"sites": {"Li": {"Vzz_1e21_V_per_m2": 0.02}, "Y": {"Vzz_1e21_V_per_m2": 0.94, "asymmetry": 0.0}, "Pt": {"Vzz_1e21_V_per_m2": -4.83, "asymmetry": 0.0, "Vzz_axis": "along c"}, "Ge": {"Vzz_1e21_V_per_m2": 4.03, "asymmetry": 0.78, "isotope": "73Ge", "quadrupole_coupling_size_MHz": 19.1, "highest_NQR_line_MHz": 3.02}}}, "structure": {"cell": {"a": 4.057, "c": 10.725}, "sites": [["Li", "2a", 0, 0, 0], ["Y", "2c", 0, 0.5, 0.25], ["Pt", "2b", 0, 0, 0.5], ["Ge", "4f", 0, 0.5, 0.6363]], "relaxed_in": "r²SCAN", "starting_structure": "a calculated one from the Alexandria database"}, "ground_state": {"method": "r²SCAN", "program": "dft", "energy_above_hull_meV_per_atom": 0, "magnetic_order": "none"}, "notes_on_the_results": {"notes": ["By Löwdin's projections in the DFT code, Pt's d orbitals hold 9.05 electrons, and dxy + dx²−y² − (dxz + dyz)/2 − dz² is +0.10, with z along the axis of Vzz. These counts move charge from anions to cations, so they compare only between sites with like neighbours, and to about 0.03 electron. A positive imbalance makes Vzz more positive, but uneven p orbitals, which aren't counted, often outweigh it.", "The gradient at Pt is what is left of large parts that cancel.", "At Li, Y and Ge, a coarser mesh of k-points may change the gradient by up to a quarter, or by 0.04 × 10²¹ V/m² where it is small.", "At Li the asymmetry comes out as 0.00, and 7Li's coupling and highest NQR line as 0.015 and 0.007 MHz. Only Vzz is given as a value, and it shows only that the gradient is near zero, since in a metal so small a one may be mostly the k-mesh's noise."]}, "run_times": {"this_property": ["r²SCAN single point with electric field gradients (5 atoms, 4,608 k-points): 1.9 min on 4 vCPUs (Intel Xeon).", "r²SCAN single point with electric field gradients on a coarser k-mesh as a check (5 atoms, 2,048 k-points): 26 s on 4 vCPUs (Intel Xeon).", "r²SCAN single point (5 atoms, 972 k-points): 20 s on 4 vCPUs (Intel Xeon).", "Together these used 11 vCPU-minutes."]}}